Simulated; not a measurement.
{"reaction": "HfCl3(OEt) → HfCl3(OH) + C2H4", "what": "Loss of an alkene from OEt in trichloro(ethoxo)hafnium, in the gas", "ligands": {"OEt": "ethoxo", "OH": "hydroxo"}, "about": "Each species is calculated as one uncharged molecule in vacuum, in its lowest form found, whatever its form in a real solid, liquid or vapour. Molecules are chosen to fill series, and some have never been made.", "series": ["Loss of an alkene from OEt in MCl3(OEt), in the gas", "Loss of an alkene from X in HfCl3X, in the gas", "Loss of an alkene from OEt in Hf(OEt)Z3, in the gas"], "method": {"program": "The DFT code, in Gaussian basis sets, with all electrons and scalar relativity (X2C).", "structures": "Shapes, conformers and spins were searched with the learned potential OrbMol-v2. The lowest few of each spin were then relaxed in PBE0-D3(BJ), which also gave the harmonic vibrations. That used x2c-TZVPPall on C and H, and the energies' basis on other atoms.", "energies": "Single points on those structures, each with a search for lower electronic states, in x2c-TZVPPall (quadruple zeta from K on) with added diffuse functions, and with no counterpoise correction. Open shells are unrestricted, and so is a singlet where that lowers it. Each species has the spin that is lowest in ωB97M-V, which is the main method. ωB97M(2) is a double hybrid.", "CCSD(T)": "On restricted Hartree–Fock orbitals, in x2c-TZVPPall, plus MP2's change on going to x2c-QZVPPall with added diffuse functions. Hf to Hg instead have cc-pwCVTZ-PP and cc-pwCVQZ-PP, with core potentials. The valence is correlated, with any shells just under it, and the rest is frozen. It isn't extrapolated to a complete basis.", "thermal_terms": "An ideal gas at 1 bar, of rigid rotors with PBE0-D3(BJ)'s unscaled harmonic vibrations. The entropy of modes under about 100 cm⁻¹ is damped by Grimme's formula. Only one conformer counts, so entropies and free energies of floppy molecules are rough. All the methods share these terms, and the spin–orbit shift.", "charges_and_bond_orders": "Intrinsic charges and spin populations come from the DFT code's own form of intrinsic atomic orbitals, and bond orders are Wiberg–Mayer indices in similar orbitals.", "spin_orbit_coupling": "Its shift is that of self-consistent two-component PBE0, in a triple-zeta basis with spin–orbit core potentials on heavy atoms. A light degenerate radical has its first-order lowering instead, and a free F, Cl or Br atom has its hydride's shift plus that lowering (an atom's from the DFT code's built-in PBE atom)."}, "check_against_measurements": "This kind of step is unchecked, as the check had no such case. On 16 measured enthalpies of reductive elimination (of H2, CH4, SiH4 or a halogen, mostly from groups 13 and 14), ωB97M-V is off by a mean of 11 kJ/mol (3.7%), and passes the marks that were set beforehand.", "check_of_the_search": "Of 139 random reactions that were searched again, with 2.5 times the effort and other random starts, 0 of 263 species and 2 of 32 saddles came out over 4 kJ/mol lower. The largest fall in a barrier was 41 kJ/mol (13%). The reaction enthalpies moved by a mean of 0.1 kJ/mol (0.04%). That leaves out 1 whose repeat hadn't ended.", "products_less_reactants": {"enthalpy_at_298_K_kJ_per_mol": {"ωB97M-V": 69.2, "PBE0-D3(BJ)": 84.3, "r²SCAN-D4": 77.6, "ωB97M(2)": 75.4, "CCSD(T)": 68.4}, "agreement": "The 5 values agree on its sign. They span 16 kJ/mol, or 23% of ωB97M-V's.", "its_parts_kJ_per_mol": {"ωB97M-V electronic energy": 83.6, "spin–orbit shift": 0.0, "PBE0-D3(BJ) zero-point energy": -18.2, "heating to 298 K": 3.8}, "PBE0-D3(BJ)_entropy_at_298_K_J_per_mol_K": 156, "ωB97M-V_Gibbs_energy_at_1_bar_kJ_per_mol": {"298 K": 23, "500 K": -12, "700 K": -48}, "D3(BJ)_dispersion's_part_of_PBE0's_value_kJ_per_mol": 8.0}, "barrier": {"path": "One step, in the reactant's spin, in which a hydrogen moves from the alkyl group's second carbon to the ligand's donor atom, whose bond to that group breaks. No other mechanism was searched, and one may be faster.", "search": "It's the lowest found in 16 tries with the learned potential OrbMol-v2, refined in PBE0-D3(BJ). It was followed downhill to both sides in PBE0-D3(BJ) too.", "check_against_measurements": "This kind of step is unchecked, as the check had no such case. A check on 9 measured activation energies (of β-hydride elimination from alkyls of B, Al and Ga, and of the decay of SiH4, Si2H6 and GeH4) missed its marks, as only 5 gave a saddle in PBE0. With ωB97M-V added for such saddles, 9 of the same cases give one, and ωB97M-V is off by a mean of 10 kJ/mol (6.3%), and most on Si2H6, whose saddle lies under its products. Its changes between like molecules are 83% off, and too few are clear for a verdict.", "from_the_separate_reactants_to_the_saddle_without_tunnelling": {"enthalpy_at_298_K_kJ_per_mol": {"ωB97M-V": 257.7, "PBE0-D3(BJ)": 256.6, "r²SCAN-D4": 241.0, "ωB97M(2)": 254.8, "CCSD(T)": 261.3}, "agreement": "The 5 values agree on its sign. They span 20 kJ/mol, or 8% of ωB97M-V's.", "its_parts_kJ_per_mol": {"ωB97M-V electronic energy": 277.8, "spin–orbit shift": -0.1, "PBE0-D3(BJ) zero-point energy": -20.2, "heating to 298 K": 0.2}, "PBE0-D3(BJ)_entropy_at_298_K_J_per_mol_K": 5, "ωB97M-V_Gibbs_energy_at_1_bar_kJ_per_mol": {"298 K": 256, "500 K": 255, "700 K": 253}, "D3(BJ)_dispersion's_part_of_PBE0's_value_kJ_per_mol": -1.5}, "saddle_in_PBE0-D3(BJ)": {"imaginary_wavenumber_cm⁻¹": 1461, "breaking": [{"bond": "C–H", "length_Å": 1.262, "order": 0.47}, {"bond": "O–C", "length_Å": 2.111, "order": 0.27}], "forming": [{"bond": "O–H", "length_Å": 1.469, "order": 0.22}], "moving_hydrogen's_intrinsic_charge_e": 0.36, "centre's_intrinsic_charge_e": 1.3, "atoms_Å": "Hf 0.000 0.000 0.000; Cl -1.185 -1.214 -1.628; Cl 2.294 0.070 -0.452; Cl -0.936 2.128 0.286; C -0.847 -3.204 2.742; C -1.723 -2.468 1.953; O -0.282 -0.981 1.543; H -0.377 -4.085 2.324; H -0.927 -3.140 3.820; H -0.186 -2.200 2.357; H -1.848 -2.670 0.897; H -2.382 -1.726 2.385"}}, "rates": {"method": "Transition-state theory for this one path, with no tunnelling or recrossing. It's capped where the step or its reverse would outrun the collisions of hard spheres 5 Å across. It's the forward rate alone, in the high-pressure limit, so a small molecule at a reactor's pressure can be far slower, and a surface far faster. The rates aren't checked against measurements, and an error of 10 kJ/mol changes one 8-fold at 300 °C. The methods share their entropies, whose error can be tenfold too, and isn't in the spread.", "200 °C": {"log10_of_the_rate_per_s": {"ωB97M-V": -15.2, "PBE0-D3(BJ)": -15.0, "r²SCAN-D4": -13.3, "ωB97M(2)": -14.9, "CCSD(T)": -15.6}, "spread_across_methods_in_powers_of_ten": 2.2, "in_ωB97M-V": {"set_by": "the saddle", "ΔH_kJ_per_mol": 259, "log10_of_the_prefactor_of_exp(−ΔH/RT)_per_s": 13.4}}, "300 °C": {"log10_of_the_rate_per_s": {"ωB97M-V": -10.1, "PBE0-D3(BJ)": -10.0, "r²SCAN-D4": -8.6, "ωB97M(2)": -9.8, "CCSD(T)": -10.4}, "spread_across_methods_in_powers_of_ten": 1.8, "in_ωB97M-V": {"set_by": "the saddle", "ΔH_kJ_per_mol": 259, "log10_of_the_prefactor_of_exp(−ΔH/RT)_per_s": 13.5}}, "400 °C": {"log10_of_the_rate_per_s": {"ωB97M-V": -6.5, "PBE0-D3(BJ)": -6.4, "r²SCAN-D4": -5.2, "ωB97M(2)": -6.3, "CCSD(T)": -6.8}, "spread_across_methods_in_powers_of_ten": 1.6, "in_ωB97M-V": {"set_by": "the saddle", "ΔH_kJ_per_mol": 259, "log10_of_the_prefactor_of_exp(−ΔH/RT)_per_s": 13.6}}}, "species": [{"species": "HfCl3(OEt)", "name": "trichloro(ethoxo)hafnium", "formula": "C2H5Cl3HfO", "spin": "singlet", "starts_relaxed": {"by the learned potential": 24, "by DFT, until clearly higher": 2}, "in_PBE0-D3(BJ)": {"bonds_to_the_centre": [{"ligand": "Cl", "count": 3, "distances_Å": {"Hf–Cl": 2.327}, "bond_order": 1.0, "relaxed_force_constant_N_per_m": 243, "ligand's_intrinsic_charge_e": -0.36}, {"ligand": "OEt", "count": 1, "distances_Å": {"Hf–O": 1.858}, "bond_order": 1.17, "relaxed_force_constant_N_per_m": 501, "ligand's_intrinsic_charge_e": -0.24}], "angles_degrees": {"Cl–Hf–Cl": [111], "Cl–Hf–O": [108]}, "centre's_charge_e": {"intrinsic": 1.32, "Bader": 2.49}, "dipole_moment_D": 3.49, "highest_filled_level_eV": -9.0, "orbital_gap_eV": 7.76, "zero_point_energy_kJ_per_mol": 193.7, "entropy_at_298_K_J_per_mol_K": 451, "strongest_harmonic_infrared_bands_[cm⁻¹,km/mol]": [[382, 154], [394, 41], [1205, 556], [3046, 46], [3139, 42]], "atoms_Å": "Hf 0.000 0.000 0.000; Cl 2.154 0.749 0.462; Cl -1.302 1.731 -0.849; Cl 0.057 -1.786 -1.491; C -2.723 -0.204 2.936; C -1.429 -0.962 2.769; O -0.772 -0.584 1.586; H -3.216 -0.508 3.861; H -2.540 0.871 2.981; H -3.399 -0.404 2.104; H -1.609 -2.039 2.726; H -0.752 -0.770 3.607"}}, {"species": "HfCl3(OH)", "name": "trichloro(hydroxo)hafnium", "formula": "HCl3HfO", "spin": "singlet", "starts_relaxed": {"by the learned potential": 24, "by DFT, until clearly higher": 3}, "in_PBE0-D3(BJ)": {"bonds_to_the_centre": [{"ligand": "Cl", "count": 3, "distances_Å": {"Hf–Cl": 2.321}, "bond_order": 1.02, "relaxed_force_constant_N_per_m": 248, "ligand's_intrinsic_charge_e": -0.35}, {"ligand": "OH", "count": 1, "distances_Å": {"Hf–O": 1.87}, "bond_order": 1.14, "relaxed_force_constant_N_per_m": 495, "ligand's_intrinsic_charge_e": -0.3}], "angles_degrees": {"Cl–Hf–Cl": [110], "Cl–Hf–O": [109]}, "centre's_charge_e": {"intrinsic": 1.35, "Bader": 2.52}, "dipole_moment_D": 2.77, "highest_filled_level_eV": -9.31, "orbital_gap_eV": 7.9, "zero_point_energy_kJ_per_mol": 41.4, "entropy_at_298_K_J_per_mol_K": 388, "strongest_harmonic_infrared_bands_[cm⁻¹,km/mol]": [[148, 19], [202, 295], [387, 170], [747, 133], [4019, 358]], "atoms_Å": "Hf 0.000 0.000 0.000; Cl 0.338 -1.470 -1.764; Cl 0.078 2.184 -0.780; Cl -2.062 -0.416 0.981; O 1.346 -0.246 1.275; H 2.031 -0.372 1.922"}}, {"species": "C2H4", "name": "ethylene", "formula": "C2H4", "smiles": "C=C", "spin": "singlet"}], "run_times": ["search over shapes, conformers and spins, with the learned potential OrbMol-v2, 3 runs (6 to 12 atoms): 14 to 68 s each on 4 vCPUs (AMD EPYC).", "PBE0-D3(BJ) relaxations and vibrations, in the DFT code (12 atoms): 378 s on 8 vCPUs (AMD EPYC).", "single points in four functionals, with PBE0's charges and bond orders, in the DFT code, 2 runs (12 atoms): 106 to 131 s each on 8 vCPUs (AMD EPYC).", "PBE0-D3(BJ) relaxations and vibrations, in the DFT code, 2 runs (6 atoms): 10 to 348 s each on 4 vCPUs (AMD EPYC).", "single points in four functionals, with PBE0's charges and bond orders, in the DFT code, 2 runs (6 atoms): 17 to 71 s each on 4 vCPUs (AMD EPYC).", "PBE0 single points without and with spin–orbit coupling, in the DFT code, 4 runs (6 to 12 atoms): 3 to 22 s each on 4 vCPUs (AMD EPYC).", "CCSD(T) in a triple-zeta basis, and MP2 in a quadruple-zeta one, in the DFT code, 3 runs (6 to 12 atoms): 36 to 288 s each on 16 vCPUs (AMD EPYC).", "CCSD(T) in a triple-zeta basis, and MP2 in a quadruple-zeta one, in the DFT code (6 atoms): 5 s on 4 vCPUs (AMD EPYC).", "search for the saddle point, with the learned potential OrbMol-v2 (12 atoms): 137 s on 4 vCPUs (AMD EPYC).", "PBE0-D3(BJ) saddle search and vibrations, in the DFT code (12 atoms): 741 s on 8 vCPUs (AMD EPYC)."]}